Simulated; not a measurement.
{"formula": "NaYP2O7", "space_group": "P2_1", "property": "large polarons", "method": {"name": "r²SCAN, by Fröhlich's model and Feynman's solution of it, from the band masses, the Born charges and the vibrations at Γ", "program": "dft", "known_error": "In our tests on six simple semiconductors and halides, the electrons' coupling lay within 20% of the value that follows from measurements in five (listed by Devreese, arXiv:cond-mat/0004497) and was half of it in CuCl (whose measured phonon we took from memory), and holes, edges of d or f bands and compounds of Pb, Bi or Po weren't tested."}, "notes": ["Masses are in electron masses, at the polar phonons' energy from each band edge, and α is the Fröhlich coupling. The model leaves out short-range forces, which can trap a carrier whatever its α.", "Here k is in the reciprocal vectors of the cell that is given.", "The remaining notes are on the crystal's structure and ground state.", "The gap in r²SCAN is typically 20 to 30% too narrow, by our tests."], "structure": {"cell": {"a": 7.081, "b": 5.326, "c": 8.679, "beta": 110.75}, "sites": [["Na", "2a", 0.1647, 0, 0.0526], ["Y", "2a", 0.2069, 0.5043, 0.7518], ["P", "2a", 0.1262, 0.5266, 0.3141], ["P", "2a", 0.4498, 0.478, 0.1887], ["O", "2a", 0.0233, 0.7451, 0.2018], ["O", "2a", 0.035, 0.2798, 0.2326], ["O", "2a", 0.1264, 0.5599, 0.4865], ["O", "2a", 0.2872, 0.5614, 0.0288], ["O", "2a", 0.3581, 0.1304, 0.7675], ["O", "2a", 0.3599, 0.5322, 0.3321], ["O", "2a", 0.4888, 0.1965, 0.1903]], "relaxed_in": "r²SCAN", "starting_structure": "a measured one from the Crystallography Open Database"}, "values": {"electron_frohlich_coupling": 3.01, "electron_polaron_binding_meV": 191, "electron_polaron_mass_m_e": 1.1, "hole_frohlich_coupling": 10.4, "hole_polaron_binding_meV": null, "hole_polaron_mass_m_e": null, "mean_longitudinal_polar_phonon_meV": 61}, "ground_state": {"method": "r²SCAN", "program": "dft", "energy_above_hull_meV_per_atom": 21, "magnetic_order": "none"}, "notes_on_the_results": {"notes": ["ε∞ is 2.51 and ε₀ is 7.01, and 1/ε∞ − 1/ε₀, as a mean over directions, is 0.255. The longitudinal polar modes that screen most lie between 29 and 151 meV. One mean stands for them only roughly.", "Electrons, at Γ: the conductivity mass is 0.56, and α uses ⟨√m⟩² = 0.55. Summed over the polar modes, α is 3.01, and with a mean phonon of 61 meV the length √(ħ/2mω) is 10.7 Å. The polaron is bound by 191 meV, and its mass is 1.1.", "Holes, at the zone-boundary point k = (0.5, 0, −0.5): the conductivity mass is 5.7, and α uses ⟨√m⟩² = 6.8. Summed over the polar modes, α is 10.37, and with a mean phonon of 62 meV the length √(ħ/2mω) is 3.0 Å. The polaron is bound by 883 meV, and its mass is 1400. With the band's anisotropy, the coupling adds to the polaron's mass, to first order, as α = 14.96 would in a round band. By direction and band, the masses run from about 2.1 to 28 or more, so one mass stands for them only roughly. The polaron's binding and mass count as no value, since so strongly coupled a carrier may well trap itself and hop, which a large polaron's model doesn't describe. Many carriers would lie further from the edge than the band was followed, so the conductivity mass and the polaron's mass are rough. At Γ the valence bands are within 0.04 eV of this edge, which a parabola with that conductivity mass wouldn't be, so the holes' values are rough.", "Each band within 0.12 eV of an edge is calculated out to 0.4 Å⁻¹ from it, and interpolated smoothly between the calculated directions. The conductivity mass is from the carriers' mean squared speed in those bands, by Boltzmann's weights. Their kT is set to two fifths of the phonons' energy, so that a parabolic band's current would be carried at that energy.", "For the coupling and the range of masses, a band is taken as a parabola in each direction, which understates α and the polaron's mass where it flattens further out. Where it doesn't reach the phonons' energy, the parabola is fitted where it comes nearest to that, and is rough. In the coupling, a split-off band counts by its Boltzmann factor at 300 K, or is left out if it's over 0.04 eV away and flat in some direction. A polaron's mass is the conductivity mass times the factor that Feynman's whole solution gives for the ellipsoid that best fits its band."]}, "run_times": {"this_property": ["r²SCAN DFPT Γ-point phonons, permittivity and Born charges with their ground state (22 atoms, 36 k-points, further k-points of its own for the field's response): 74 s on 16 vCPUs (Intel Xeon).", "r²SCAN single point with band energies, 2 runs (22 atoms, 36 k-points, bands at 105 k-points): 22 to 24 s each on 16 vCPUs (AMD EPYC).", "Together these used 32 vCPU-minutes."]}}